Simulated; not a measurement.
{"film": "amorphous Al₂O₃", "guest": "Sr", "charge": "+2", "method": "Plane-wave PAW DFT in our DFT code, at Γ, in fixed periodic cells with one added atom of the guest. Many starts were proposed by a learned potential, and r²SCAN found every structure here, with a cutoff of 330 eV, coarse grids and a held total spin. Energies are single points at those structures, with a free spin and the program's search for lower electronic states, in r²SCAN, r²SCAN+rVV10 and PBEsol at 570 eV, and in HSE06 and DD-PBE0 at 510 eV. (The cutoffs are smooth, and the program's warnings quote their upper ends, 10% higher.) Another method may prefer another site, spin or path than r²SCAN's. DD-PBE0 is PBE0 with 1/ε∞ of exact exchange, here 0.36. A full shell with a wide gap was tested for a magnetic state only in r²SCAN. There is no spin–orbit coupling, and no thermal or zero-point term. A cell's highest filled and lowest empty Kohn–Sham levels are given where they lie at the guest, shifted for its images, which can put them outside the gap.", "cells": "The film is modelled by 6 periodic cells, with no surface, which were chosen from 8 for a low energy and a wide gap. First the learned potential PET-MAD-S 1.6 quenched them from the melt at a median rate of about 60 K/ps, with springs to keep hot anions from pairing. r²SCAN, in an earlier build of our DFT code, then aged each by keeping whichever of over 100 local disturbances lowered it, and r²SCAN+rVV10 relaxed it to zero stress. This record uses 4 of them.", "check_against_measurements": "This film and charge haven't been checked. In the method's main check, which it missed, singly charged ions' barriers in SiO₂ and As₂Se₃ were about a quarter too low. Six looser comparisons were from 56% too low to 31% too high, and four disputed or doubtful measurements were missed by factors of 2 to 9.", "known_errors": "Cells' barriers scatter by a median 21% of their mean. A missed chain leaves a barrier too high, and a missed site too low. Searched twice as hard from another seed, 11 barriers under 2.8 eV moved by a mean of 7% (37% at worst). Higher ones are usually too high: 11 moved by a mean of 12% (39% at worst), mostly downwards. The RPA, at r²SCAN's structures, differed from 113 full shells' barriers by a mean of 4%, and VASP's r²SCAN from 14 barriers by 1%. In cells four times as large, 9 barriers at charge +1 moved by a mean of 1.4%, and 3 other saddles weren't found again. Real films have rarer and deeper traps, and other defects, than a few small cells do.", "film_alone": {"atoms_in_a_cell": {"Al": 44, "O": 66}, "density_g_per_cm3": 3.18, "r²SCAN_permittivity_at_Γ_as_a_median_of_three_cells": {"static": 7.99, "optical": 2.79}, "gap_at_Γ_eV": {"r²SCAN": 4.46, "r²SCAN+rVV10": 4.38, "PBEsol": 3.7, "HSE06": 5.53, "DD-PBE0": 7.41}}, "definitions": "A cell's barrier is the highest top on the lowest chain of hops found that takes the guest from its lowest site to a site at least 10 Å away, and counts from the lowest site. The search, in r²SCAN, pulled the guest from the low sites in many directions, ran elastic bands between some of them, converged the saddles that mattered, and relaxed to both sides of each. The other methods were run only at the first site and r²SCAN's one or two highest tops, so they can miss their own highest. It's that atom's own barrier, with no field and no other defect. The charge is the whole cell's, and the barrier has no correction for its images. The film's strain energy is that of its atoms as they stand, with the guest taken away, over the untouched film. Its lasting change compares the last site with the first, each emptied and relaxed. Two of the film's atoms count as bonded up to 0.33 Å over their covalent radii's sum, unless both are Si, Ge, B or P and they share two or more N, O or C neighbours. A bond is listed as broken or made only if their distance also changes by over 0.5 Å, and a metal's contacts with metals, Si or Ge aren't listed.", "this_charge's_mean_energy_over_the_stablest_at_mid-gap_eV": {"r²SCAN": 0.0, "HSE06": 0.0}, "mean_barrier_eV": {"r²SCAN": 4.72, "r²SCAN+rVV10": 4.72, "PBEsol": 4.46, "HSE06": 4.69, "DD-PBE0": 4.74}, "methods_spread_percent_of_r²SCAN's": 6, "methods_agree_on_the_cells'_order": true, "rates": {"about": "log₁₀ of the rate a second of such a move, from each method's mean barrier, with an assumed prefactor of 10¹³ a second, no field, and the film and the charge unchanged. An error of 0.2 eV is 1.5 powers of ten at 400 °C.", "100 °C": {"r²SCAN": -50.7, "r²SCAN+rVV10": -50.7, "PBEsol": -47.2, "HSE06": -50.3, "DD-PBE0": -51.0, "r²SCAN's_slowest_and_fastest_cells": [-76.1, -25.0]}, "400 °C": {"r²SCAN": -22.3, "r²SCAN+rVV10": -22.3, "PBEsol": -20.4, "HSE06": -22.1, "DD-PBE0": -22.5, "r²SCAN's_slowest_and_fastest_cells": [-36.4, -8.1]}}, "by_cell": {"cell 1": {"search": "8 paths that a learned potential proposed, 615 pulls and 29 bands met 128 sites and 48 converged saddles, in 20,872 force calls, of which the last 4,797 gained little or nothing. It had gone on from a lower site that was found after it first ended.", "barrier_eV": {"r²SCAN": 4.47, "r²SCAN+rVV10": 4.5, "PBEsol": 4.36, "HSE06": 4.32, "DD-PBE0": 4.25}, "r²SCAN": {"lowest_site": {"film's_bonds_changed": {"broken": {"Al–O": 6}, "made": {"Al–O": 6}}, "neighbours_Å": "O 2.44, O 2.46, O 2.52, O 2.59, O 2.60, O 2.67, O 3.01, O 3.19", "guest's_Bader_charge_e": 1.64, "cell's_moment_μB": 0, "highest_filled_level": {"over_the_film's_valence_edge_eV": -0.37, "share_on_the_guest": 0.01}, "film's_strain_energy_eV": 2.59, "atoms_within_3.6_Å_of_the_guest_xyz": "O -1.41 -0.56 -1.91; O 0.42 1.40 -1.99; O 1.70 -1.68 0.79; O -2.13 -0.18 1.47; O 1.48 2.10 0.44; O -1.98 1.67 -0.66; Al -1.34 1.19 -2.39; O 1.79 -0.85 -2.27; O -1.09 -2.80 1.07; O 3.18 0.26 -0.56; Al 1.08 2.85 -1.15; Al 2.79 -1.54 -0.84; Al -2.72 -1.82 0.65; Al -3.21 0.94 0.39; Al 0.70 -3.13 1.08; Al 3.19 1.44 0.69; O -0.60 2.97 1.90"}, "highest_top": {"distance_from_the_lowest_site_Å": 4.0, "film's_bonds_changed_since_then": {"broken": {"Al–O": 8}, "made": {"Al–O": 5}}, "neighbours_Å": "O 2.28, O 2.31, O 2.38, O 2.40, O 2.49, O 2.65, O 2.86, O 2.98", "guest's_Bader_charge_e": 1.56, "cell's_moment_μB": 0, "film's_strain_energy_eV": 4.06, "atoms_within_3.6_Å_of_the_guest_xyz": "O -2.23 0.26 0.40; O 0.42 -2.27 0.14; O -0.73 2.27 0.02; O 2.29 -0.43 -0.60; O 1.11 1.66 -1.49; O -0.44 1.11 2.37; Al 2.37 1.29 -0.36; Al 1.49 -1.92 -1.37; Al -1.88 0.07 2.10; O -1.21 -1.53 2.09; O 1.78 2.07 1.20; Al 0.07 2.63 1.49; Al -1.28 -2.81 0.62; Al -0.38 2.80 -1.66; Al -2.55 2.06 -0.07; O -0.07 -2.07 -2.56"}, "hops": [{"top_eV": 4.21, "top_is": "the highest point of a pull or a band, as no saddle converged", "neighbours_at_the_top_Å": "O 2.31, O 2.31, O 2.44, O 2.50, O 2.64, O 2.65, O 2.72, O 3.10", "next_site_eV": 0.5, "neighbours_there_Å": "O 2.45, O 2.48, O 2.49, O 2.54, O 2.56, O 2.80, O 2.90", "guest_moves_Å": 0.1, "film's_largest_move_Å": 0.7}, {"top_eV": 1.22, "neighbours_at_the_top_Å": "O 2.39, O 2.42, O 2.44, O 2.52, O 2.71, O 2.85, O 2.94", "next_site_eV": 0.57, "neighbours_there_Å": "O 2.39, O 2.44, O 2.46, O 2.52, O 2.69, O 2.73, O 2.86", "guest_moves_Å": 0.3, "film's_largest_move_Å": 1.2, "lesser_sites_passed": 1}, {"top_eV": 4.47, "neighbours_at_the_top_Å": "O 2.28, O 2.31, O 2.38, O 2.40, O 2.49, O 2.65, O 2.86, O 2.98", "next_site_eV": 2.43, "neighbours_there_Å": "O 2.35, O 2.39, O 2.40, O 2.44, O 2.50, O 2.56, O 2.64, O 3.10", "guest_moves_Å": 5.5, "film's_largest_move_Å": 0.7, "lesser_sites_passed": 2}, {"top_eV": 3.62, "top_is": "the highest point of a pull or a band, as no saddle converged", "neighbours_at_the_top_Å": "O 2.27, O 2.42, O 2.49, O 2.53, O 2.55, Al 2.69, O 2.95, O 3.02", "next_site_eV": 2.3, "neighbours_there_Å": "O 2.40, O 2.52, O 2.54, O 2.56, O 2.58, O 2.63, O 2.66, O 2.68, Al 2.78, O 3.04, O 3.08", "guest_moves_Å": 3.8, "film's_largest_move_Å": 0.6, "lesser_sites_passed": 1}, {"top_eV": 4.25, "neighbours_at_the_top_Å": "O 2.24, O 2.28, O 2.34, O 2.59, O 2.73, O 2.91, O 3.00", "next_site_eV": 1.41, "neighbours_there_Å": "O 2.47, O 2.47, O 2.54, O 2.55, O 2.67, O 2.84, O 2.87, O 2.91, O 2.97, O 3.11", "guest_moves_Å": 4.7, "film's_largest_move_Å": 0.7, "lesser_sites_passed": 7}, {"top_eV": 4.34, "neighbours_at_the_top_Å": "O 2.26, O 2.28, O 2.45, O 2.57, O 2.67, O 2.98, O 3.10", "next_site_eV": 4.01, "neighbours_there_Å": "O 2.38, O 2.39, O 2.48, O 2.50, O 2.59, O 2.65, O 2.95, O 3.05, O 3.17", "guest_moves_Å": 4.2, "film's_largest_move_Å": 2.1, "lesser_sites_passed": 2}], "film's_bonds_changed_at_the_end": {"broken": {"Al–O": 9}, "made": {"Al–O": 11}}, "lasting_change_in_the_film_eV": 1.06}}, "cell 2": {"search": "3 paths that a learned potential proposed, 380 pulls and 11 bands met 131 sites and 33 converged saddles, in 14,839 force calls, of which the last 5,112 gained little or nothing.", "barrier_eV": {"r²SCAN": 5.0, "r²SCAN+rVV10": 5.01, "PBEsol": 4.92, "HSE06": 4.97, "DD-PBE0": 4.97}, "r²SCAN": {"lowest_site": {"film's_bonds_changed": {"broken": {"Al–O": 8}, "made": {"Al–O": 9}}, "neighbours_Å": "O 2.22, O 2.36, O 2.38, O 2.40, O 2.61, O 2.83, O 3.00", "guest's_Bader_charge_e": 1.61, "cell's_moment_μB": 0, "film's_strain_energy_eV": 2.46, "atoms_within_3.6_Å_of_the_guest_xyz": "O 0.38 -0.70 2.07; O 1.50 -1.49 -1.05; O -2.00 0.62 -1.12; O 0.46 2.32 -0.39; O 0.53 0.55 -2.50; O -2.29 -0.53 1.58; O -0.62 -2.92 0.25; Al -1.26 0.47 -2.82; Al 1.81 -0.67 -2.55; Al -3.18 -0.33 -0.14; Al 0.88 -3.05 -0.73; Al 2.13 2.50 0.13; Al 0.63 2.43 -2.18; O 1.85 2.05 1.88; Al -1.20 -0.93 3.00; Al 0.97 1.00 3.10; Al -2.04 2.58 -1.08; O 3.39 1.17 -0.12"}, "highest_top": {"distance_from_the_lowest_site_Å": 5.7, "film's_bonds_changed_since_then": {"broken": {"Al–O": 10}, "made": {"Al–O": 8}}, "neighbours_Å": "O 2.19, O 2.33, O 2.48, O 2.66, O 2.67, O 2.71, O 2.89, O 2.96, O 3.00, O 3.10", "guest's_Bader_charge_e": 1.58, "cell's_moment_μB": 0, "film's_strain_energy_eV": 5.94, "atoms_within_3.6_Å_of_the_guest_xyz": "O 0.41 1.40 -1.64; O -2.25 -0.41 0.41; O 1.68 -1.82 0.07; O -0.75 1.14 2.28; O 2.04 0.63 1.60; O -0.12 -1.88 -1.95; Al 1.89 2.02 -0.74; O 0.65 -1.28 2.51; O 2.82 0.39 -0.83; O 0.84 2.80 0.66; Al 0.69 -2.57 1.42; O -1.04 -2.79 0.85; Al 0.88 0.54 2.92; Al 3.05 -0.56 0.76; Al -1.93 -2.04 -1.58; Al -2.88 1.23 0.75; Al 1.50 -2.46 -1.52; Al -2.46 -1.79 1.53; Al -0.63 2.98 1.76"}, "hops": [{"top_eV": 3.74, "neighbours_at_the_top_Å": "O 2.18, O 2.39, O 2.44, O 2.49, O 2.63, Al 2.77, O 2.82, O 2.83, O 2.86, O 2.91", "next_site_eV": 0.32, "neighbours_there_Å": "O 2.31, O 2.34, O 2.45, O 2.53, O 2.55, O 2.61, O 2.67, O 2.85, O 3.17", "guest_moves_Å": 4.0, "film's_largest_move_Å": 2.1, "lesser_sites_passed": 6}, {"top_eV": 4.28, "neighbours_at_the_top_Å": "O 2.30, O 2.33, O 2.48, O 2.52, O 2.62, O 2.66, O 2.70, Al 2.83, O 2.99", "next_site_eV": 3.03, "neighbours_there_Å": "O 2.26, O 2.39, O 2.46, O 2.50, O 2.54, O 2.90, O 2.96, O 2.97", "guest_moves_Å": 0.3, "film's_largest_move_Å": 2.8, "lesser_sites_passed": 1}, {"top_eV": 4.13, "neighbours_at_the_top_Å": "O 2.15, O 2.27, O 2.38, O 2.42, O 2.75, O 2.89, O 3.13", "next_site_eV": 3.36, "neighbours_there_Å": "O 2.27, O 2.39, O 2.44, O 2.53, O 2.65, O 2.77, O 3.13", "guest_moves_Å": 3.2, "film's_largest_move_Å": 1.6}, {"top_eV": 5.0, "neighbours_at_the_top_Å": "O 2.19, O 2.33, O 2.48, O 2.66, O 2.67, O 2.71, O 2.89, O 2.96, O 3.00, O 3.10", "next_site_eV": 2.82, "neighbours_there_Å": "O 2.21, O 2.29, O 2.53, O 2.56, O 2.69, O 2.72, O 2.80, O 2.90, O 3.09", "guest_moves_Å": 1.5, "film's_largest_move_Å": 2.6, "lesser_sites_passed": 2}, {"top_eV": 3.87, "neighbours_at_the_top_Å": "O 2.22, O 2.29, O 2.53, O 2.59, O 2.61, O 2.71, O 2.82, O 2.88, O 3.09", "next_site_eV": 1.04, "neighbours_there_Å": "O 2.33, O 2.37, O 2.38, O 2.46, O 2.64, O 3.04, O 3.05", "guest_moves_Å": 2.6, "film's_largest_move_Å": 1.9, "lesser_sites_passed": 1}, {"top_eV": 4.88, "neighbours_at_the_top_Å": "O 2.21, O 2.26, O 2.36, O 2.37, O 2.42, O 2.60, O 2.67", "next_site_eV": 1.92, "neighbours_there_Å": "O 2.28, O 2.34, O 2.42, O 2.49, O 2.51, O 2.66, O 2.73, Al 2.79, O 3.03", "guest_moves_Å": 5.4, "film's_largest_move_Å": 0.4}], "film's_bonds_changed_at_the_end": {"broken": {"Al–O": 9}, "made": {"Al–O": 9}}, "lasting_change_in_the_film_eV": -0.66}}, "cell 3": {"search": "5 paths that a learned potential proposed, 722 pulls and 26 bands met 153 sites and 59 converged saddles, in 20,423 force calls, of which the last 4,257 gained little or nothing.", "barrier_eV": {"r²SCAN": 2.82, "r²SCAN+rVV10": 2.77, "PBEsol": 2.27, "HSE06": 2.86, "DD-PBE0": 3.07}, "r²SCAN": {"lowest_site": {"film's_bonds_changed": {"broken": {"Al–O": 7}, "made": {"Al–O": 7}}, "neighbours_Å": "O 2.31, O 2.46, O 2.54, O 2.55, O 2.68, O 2.75, O 2.89", "guest's_Bader_charge_e": 1.64, "cell's_moment_μB": 0, "film's_strain_energy_eV": 2.98, "atoms_within_3.6_Å_of_the_guest_xyz": "O 1.39 -1.83 -0.26; O -0.11 0.94 2.27; O 1.59 0.90 -1.77; O -1.58 1.90 -0.64; O -2.40 -0.44 1.12; O 0.86 2.60 0.23; O -1.08 -0.02 -2.68; Al -2.79 1.11 0.45; Al 1.17 2.08 1.95; Al 0.57 -3.12 -1.06; Al 2.00 2.45 -1.11; Al -2.31 1.25 -2.14; O 2.74 1.24 1.71; Al -0.47 -0.31 3.42; O -0.92 -3.40 -0.27; O -2.58 -1.87 -1.54; Al 3.04 -1.75 -0.77"}, "highest_top": {"distance_from_the_lowest_site_Å": 8.3, "film's_bonds_changed_since_then": {"broken": {"Al–O": 8}, "made": {"Al–O": 13}}, "neighbours_Å": "O 2.30, O 2.34, O 2.38, O 2.60, O 2.63, O 2.92", "guest's_Bader_charge_e": 1.63, "cell's_moment_μB": 0, "film's_strain_energy_eV": 3.71, "atoms_within_3.6_Å_of_the_guest_xyz": "O -1.13 0.89 1.80; O -0.87 -1.75 1.28; O 1.41 -0.39 -1.88; O 0.97 2.29 -0.73; O 1.21 -2.34 -0.15; Al 2.21 1.03 -1.27; O 1.37 1.79 1.86; Al -2.17 -0.67 1.86; Al -0.54 -3.05 -0.07; Al 0.20 1.07 3.10; O -3.26 -0.25 0.55; O -2.60 -0.24 -2.09; O 3.25 0.83 0.04; Al -1.58 2.63 1.47; O -2.28 2.53 -0.15; O 0.71 -0.65 3.28; Al 1.58 -2.34 -1.92; O -2.18 -2.66 -0.70"}, "hops": [{"top_eV": 2.74, "neighbours_at_the_top_Å": "O 2.32, O 2.46, O 2.47, O 2.52, O 2.52, O 2.58, O 2.69, O 3.07, O 3.08", "next_site_eV": 2.03, "neighbours_there_Å": "O 2.39, O 2.43, O 2.48, O 2.50, O 2.56, O 2.68, O 2.85, O 3.02, O 3.15", "guest_moves_Å": 4.9, "film's_largest_move_Å": 1.7, "lesser_sites_passed": 8}, {"top_eV": 2.66, "neighbours_at_the_top_Å": "O 2.38, O 2.39, O 2.42, O 2.53, O 2.58, O 2.63, O 2.69, O 2.76, O 2.82", "next_site_eV": 1.86, "neighbours_there_Å": "O 2.36, O 2.38, O 2.44, O 2.44, O 2.50, O 2.67, O 2.77, O 3.05", "guest_moves_Å": 0.7, "film's_largest_move_Å": 1.8, "lesser_sites_passed": 2}, {"top_eV": 2.76, "neighbours_at_the_top_Å": "O 2.24, O 2.28, O 2.33, O 2.53, O 2.85, O 3.00", "next_site_eV": 0.72, "neighbours_there_Å": "O 2.36, O 2.37, O 2.44, O 2.50, O 2.54, O 2.59, O 2.75, O 2.94", "guest_moves_Å": 5.1, "film's_largest_move_Å": 1.8, "lesser_sites_passed": 4}, {"top_eV": 2.7, "neighbours_at_the_top_Å": "O 2.42, O 2.43, O 2.47, O 2.57, O 2.71, O 2.71, O 2.71, O 3.11, O 3.21", "next_site_eV": 1.79, "neighbours_there_Å": "O 2.40, O 2.46, O 2.46, O 2.58, O 2.59, O 2.67, O 2.78, O 3.12", "guest_moves_Å": 0.2, "film's_largest_move_Å": 2.2, "lesser_sites_passed": 1}, {"top_eV": 2.82, "neighbours_at_the_top_Å": "O 2.30, O 2.34, O 2.38, O 2.60, O 2.63, O 2.92", "next_site_eV": 0.71, "neighbours_there_Å": "O 2.35, O 2.35, O 2.44, O 2.51, O 2.62, O 2.75, O 2.79, O 2.94, O 3.09, O 3.13", "guest_moves_Å": 3.5, "film's_largest_move_Å": 0.3}, {"top_eV": 2.15, "neighbours_at_the_top_Å": "O 2.18, O 2.29, O 2.39, O 2.78, O 2.83, O 3.08, O 3.17", "next_site_eV": 1.59, "neighbours_there_Å": "O 2.23, O 2.47, O 2.49, O 2.60, O 2.60, O 2.78, O 3.10", "guest_moves_Å": 2.2, "film's_largest_move_Å": 1.2, "lesser_sites_passed": 2}], "film's_bonds_changed_at_the_end": {"broken": {"Al–O": 8}, "made": {"Al–O": 13}}, "lasting_change_in_the_film_eV": 0.71}}, "cell 4": {"search": "11 paths that a learned potential proposed, 1089 pulls and 36 bands met 317 sites and 89 converged saddles, in 41,567 force calls, of which the last 9,519 gained little or nothing. It had gone on from a lower site that was found after it first ended.", "barrier_eV": {"r²SCAN+rVV10": 6.58, "PBEsol": 6.31, "HSE06": 6.61, "DD-PBE0": 6.68}, "r²SCAN": {"lowest_site": {"film's_bonds_changed": {"broken": {"Al–O": 14}, "made": {"Al–O": 19}}, "neighbours_Å": "O 2.42, O 2.45, O 2.48, O 2.55, O 2.65, O 2.69", "guest's_Bader_charge_e": 1.66, "cell's_moment_μB": 0, "film's_strain_energy_eV": 2.47, "atoms_within_3.6_Å_of_the_guest_xyz": "O 2.27 -0.22 -0.82; O -0.21 0.47 2.39; O -1.33 0.88 -1.90; O 0.39 -2.29 1.04; O 0.67 2.49 0.62; O -2.59 -0.73 0.02; Al -0.24 2.18 2.08; Al -2.85 0.31 -1.39; Al 1.97 -1.44 -2.05; O 2.28 -0.54 2.25; O 0.84 -2.74 -1.56; Al 2.05 -2.25 1.87"}, "highest_top": {"distance_from_the_lowest_site_Å": 5.6, "film's_bonds_changed_since_then": {"broken": {"Al–O": 9}, "made": {"Al–O": 6}}, "neighbours_Å": "O 2.23, O 2.26, O 2.32, O 2.42, O 2.48, O 2.63", "guest's_Bader_charge_e": 1.56, "cell's_moment_μB": 0, "film's_strain_energy_eV": 5.83, "atoms_within_3.6_Å_of_the_guest_xyz": "O 0.89 0.80 1.88; O 0.16 1.60 -1.59; O -0.70 -2.17 0.43; O -2.42 -0.09 -0.17; O 2.23 -0.95 -0.52; O -0.92 -1.12 -2.20; Al -2.01 -1.68 -0.70; Al 1.15 2.36 1.15; Al -0.49 0.58 -2.87; O 2.35 2.12 -0.15; Al -1.18 -2.13 2.11; O -0.29 3.16 0.57; Al 2.18 -2.31 0.71; O -1.27 -0.61 2.99; Al -0.16 0.77 3.37; Al 1.79 1.95 -2.25; Al 3.44 0.45 -0.33; O 1.94 -1.72 2.34"}, "hops": [{"top_eV": 6.18, "neighbours_at_the_top_Å": "O 2.35, O 2.38, O 2.39, O 2.42, O 2.45, O 2.45, Al 2.63, Al 2.67, O 2.93, O 3.01", "next_site_eV": 4.88, "neighbours_there_Å": "O 2.33, O 2.33, O 2.36, O 2.59, O 2.71, O 2.81, O 2.84, O 2.90", "guest_moves_Å": 4.1, "film's_largest_move_Å": 1.8, "lesser_sites_passed": 1}, {"top_eV": 6.09, "neighbours_at_the_top_Å": "O 2.27, O 2.31, O 2.41, O 2.45, O 2.52, Al 2.71, O 2.73, O 2.95, O 3.12", "next_site_eV": 5.67, "neighbours_there_Å": "O 2.26, O 2.31, O 2.37, O 2.48, O 2.52, O 2.60, O 2.63", "guest_moves_Å": 3.3, "film's_largest_move_Å": 0.8, "lesser_sites_passed": 1}, {"neighbours_at_the_top_Å": "O 2.23, O 2.26, O 2.32, O 2.42, O 2.48, O 2.63", "next_site_eV": 2.57, "neighbours_there_Å": "O 2.23, O 2.45, O 2.46, O 2.47, O 2.66, O 2.67", "guest_moves_Å": 3.0, "film's_largest_move_Å": 1.9, "lesser_sites_passed": 2}, {"top_eV": 6.58, "neighbours_at_the_top_Å": "O 2.29, O 2.34, O 2.38, O 2.40, O 2.54, Al 2.67, Al 2.71, O 2.81, O 2.84", "next_site_eV": 5.06, "neighbours_there_Å": "O 2.33, O 2.34, O 2.35, O 2.42, O 2.47, O 2.48, O 2.70, O 2.81, O 2.97", "guest_moves_Å": 4.9, "film's_largest_move_Å": 1.3, "lesser_sites_passed": 1}, {"top_eV": 5.53, "neighbours_at_the_top_Å": "O 2.36, O 2.37, O 2.40, O 2.40, O 2.45, O 2.46, O 2.70, O 2.83, O 3.03", "next_site_eV": 4.27, "neighbours_there_Å": "O 2.21, O 2.47, O 2.54, O 2.57, O 2.58, O 2.79, O 2.90, O 2.95, O 3.13", "guest_moves_Å": 1.0, "film's_largest_move_Å": 1.4, "lesser_sites_passed": 2}, {"top_eV": 6.24, "neighbours_at_the_top_Å": "O 2.27, O 2.33, O 2.41, O 2.42, O 2.54, O 2.57, Al 2.57, O 2.63, O 2.81", "next_site_eV": 4.2, "neighbours_there_Å": "O 2.23, O 2.33, O 2.40, O 2.42, O 2.62, O 2.86", "guest_moves_Å": 4.6, "film's_largest_move_Å": 1.4, "lesser_sites_passed": 1}], "film's_bonds_changed_at_the_end": {"broken": {"Al–O": 15}, "made": {"Al–O": 15}}, "lasting_change_in_the_film_eV": -0.28}}}, "doubts": ["Some of these results are doubtful; see the notes after them."], "notes_on_the_results": {"doubts": ["In cell 1 the guest leaves the film damaged, so a lower way probably exists, which may be a collective one.", "In cell 2 the guest leaves the film damaged, so a lower way probably exists, which may be a collective one.", "In cell 3 the guest leaves the film damaged, so a lower way probably exists, which may be a collective one."]}, "run_times": ["further relaxations at one charge, in r²SCAN at the searches' cutoff, in our DFT code, 4 runs (111 atoms): 611 to 635 s each on 8 vCPUs (AMD EPYC).", "a stretch of the search for hops, in r²SCAN at the searches' cutoff, in our DFT code, 5 runs (111 atoms): 3 to 7,393 s each on 8 vCPUs (AMD EPYC, Intel Xeon).", "searches for saddles and their ends with a learned potential, and not DFT, 12 runs (111 atoms): 252 to 786 s each on one shared H100.", "saddles from proposed paths, in r²SCAN at the searches' cutoff, in our DFT code, 4 runs (111 atoms): 721 to 2,662 s each on 8 vCPUs (AMD EPYC).", "a stretch of the search for hops, in r²SCAN at the searches' cutoff, in our DFT code, 8 runs (111 atoms): 2,162 to 7,765 s each on 16 vCPUs (AMD EPYC, Intel Xeon).", "bands that could complete a lower chain, in r²SCAN at the searches' cutoff, in our DFT code, 4 runs (111 atoms): 30 to 45 s each on one H100.", "relaxations of the film with the guest taken out, in r²SCAN at the searches' cutoff, in our DFT code, 6 runs (110 atoms): 107 to 794 s each on 4 vCPUs (AMD EPYC 9755, Intel Xeon).", "single points in r²SCAN, with the search for lower states, in our DFT code, 18 runs (110 to 111 atoms): 81 to 293 s each on 8 vCPUs (AMD EPYC, AMD EPYC 9755).", "a stretch of the search for hops, in r²SCAN at the searches' cutoff, in our DFT code, 7 runs (111 atoms): 226 to 1,133 s each on one H100.", "saddles from proposed paths, in r²SCAN at the searches' cutoff, in our DFT code, 2 runs (111 atoms): 28 to 41 s each on one H100.", "single points in r²SCAN, then r²SCAN+rVV10, then PBEsol, with the search for lower states, in our DFT code, 12 runs (111 atoms): 58 to 196 s each on 8 vCPUs (AMD EPYC, AMD EPYC 9755, Intel Xeon).", "single points in HSE06, then DD-PBE0, with the search for lower states, in our DFT code, 8 runs (111 atoms): 13 to 23 s each on one H100.", "single points in HSE06, then DD-PBE0, with the search for lower states, in our DFT code, 4 runs (111 atoms): 129 to 201 s each on 16 vCPUs (AMD EPYC 9755, Intel Xeon, Intel Xeon Platinum 8488C)."]}